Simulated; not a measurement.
{"formula": "AgS2O6F2", "space_group": "P-1", "property": "relaxed structure and formation energy", "method": {"name": "r²SCAN+rVV10", "program": "dft", "known_error": "On layered crystals in our tests, it missed measured formation enthalpies by 0.08 eV per atom and volumes by 1.9% on average. Its competing phases and elements may have used one too. Put on one zero, their energies agreed within 0.13 meV per atom in nine of ten, but about one magnetic run in fifty ended in another state."}, "notes": ["A learned potential took the relaxation's first steps, and DFT finished it. No distortion of lower symmetry was looked for, except any that an order of spins or orbitals brings, so the crystal may be unstable against one.", "The hull is built from a list of measured and predicted phases of these elements, in the same method. Most of those were relaxed by a learned potential and then loosely by DFT, which in a few left the potential's cell as it was.", "In our tests the cohesive energies of 22 transition metals missed by 0.4 eV per atom on average, and a compound carries its elements' errors in proportion.", "A label such as O1 counts that element's sites, in the structure's order.", "The formation energy is relative to fcc Ag, orthorhombic S₈, O₂ molecules and F₂ molecules.", "Its gap is called direct or indirect in the zone of the magnetic cell, which is twice as large as the crystal's primitive cell and folds its bands.", "Without a U, the gap in r²SCAN+rVV10 of a compound with moments on an open d shell can be several times too narrow.", "r²SCAN+rVV10 can choose the wrong magnetic order, or give one to a crystal that really has none."], "structure": {"cell": {"a": 4.903, "b": 5.091, "c": 7.015, "alpha": 92.54, "beta": 91.32, "gamma": 118}, "sites": [["Ag", "1a", 0, 0, 0], ["S", "2i", 0.3393, 0.679, 0.7581], ["O", "2i", 0.0537, 0.6808, 0.8115], ["O", "2i", 0.3502, 0.4093, 0.793], ["O", "2i", 0.3842, 0.0429, 0.1823], ["F", "2i", 0.3268, 0.6895, 0.5365]], "relaxed_in": "r²SCAN+rVV10", "before_relaxation": {"source": "a calculated one from the Alexandria database", "space_group": "P-3", "cell": {"a": 5.279, "c": 7.321}, "sites": [["Ag", "1a", 0, 0, 0], ["S", "2d", "1/3", "2/3", 0.2304], ["O", "6g", 0.0684, 0.3953, 0.1827], ["F", "2d", "1/3", "2/3", 0.4475]]}}, "values": {"formation_energy_eV_per_atom": -1.347, "energy_above_hull_meV_per_atom": 0, "cohesive_energy_eV_per_atom": 3.91, "band_gap_eV": 0.81, "gap_is_direct": false, "least_direct_gap_eV": 0.87, "density_g_per_cm3": 3.29, "volume_Å3_per_atom": 14.02, "magnetic_order": "antiferromagnetic", "kind_of_order_is_decided_in_this_method": true, "net_moment_μB_per_formula_unit": 0.0, "dimensions_of_bonding": 2, "is_polar": false, "nearest_neighbours_Å": {"S–O": 1.43, "S–F": 1.56, "Ag–O": 2.16}, "neighbours": {"Ag": "6 O (2 at 2.16, 2 at 2.17 and 2 at 2.53 Å) [AgO₆ octahedron, uneven bonds]", "S": "3 O (1 at 1.43 and 2 at 1.46 Å) and 1 F at 1.56 Å", "O1": "1 S at 1.46 Å and 1 Ag at 2.16 Å (S–O–Ag 128°)", "O2": "1 S at 1.43 Å and 1 Ag at 2.53 Å (S–O–Ag 127°)", "O3": "1 S at 1.46 Å and 1 Ag at 2.17 Å (S–O–Ag 126°)", "F": "1 S at 1.56 Å"}, "lowest_mixture_of_other_formulas": [{"formula": "AgSO4", "space_group": "C2/c", "share_of_atoms": 0.545, "formation_energy_eV_per_atom": -1.051, "structure_is_from": "the Materials Project"}, {"formula": "SO2F2", "space_group": "P4_12_12", "share_of_atoms": 0.455, "formation_energy_eV_per_atom": -1.669, "structure_is_from": "the Materials Project"}], "energy_above_that_mixture_meV_per_atom": -15}, "notes_on_the_results": {"notes": ["The crystal's relaxation began in space group P-3 with 11 atoms in the primitive cell, and didn't keep that symmetry.", "Through its 6 O, Ag shares corners with 6 S. Through its 3 O and 1 F, S shares corners with 3 Ag.", "The strongest bonds, judged by their lengths, form layers, and the shortest contact between those is F–F at 2.88 Å.", "Another structure of this formula, one from the Materials Project in space group P2_1/c, lies 1 meV per atom below the crystal, which counts as a tie, and its volume is about 2% larger.", "The starting structure's symmetry leaves electrons in a partly filled degenerate level, so strains that split it were tried too, and led to this state."]}, "run_times": {"relaxation_and_ground_state": ["The learned potential PET-MAD, first guess at the structure, which DFT may not use (11 atoms): 21 s on 4 vCPUs (AMD EPYC).", "r²SCAN+rVV10 single point, 3 runs (11 atoms): from 7 s (192 k-points, light settings) to 10 s (150 k-points, spin-polarised, light settings) on 4 vCPUs (AMD EPYC), summing to 27 s.", "r²SCAN+rVV10 single point, 18 runs (spin-polarised): from 7 s (11 atoms, 192 k-points, light settings) to 22 s (44 atoms, 48 k-points, light settings) on 16 vCPUs (AMD EPYC), summing to 3.3 min.", "r²SCAN+rVV10 relaxation, 4 runs (spin-polarised): from 15 s (11 atoms, 648 k-points, 2 steps) to 55 s (11 atoms, 288 k-points, 13 steps) on 16 vCPUs (AMD EPYC), summing to 2.0 min.", "r²SCAN+rVV10 single point with band energies, 3 runs (22 atoms, 144 k-points, spin-polarised): from 22 s (bands at 15 k-points) to 51 s (bands at 214 k-points) on 16 vCPUs (AMD EPYC), summing to 1.8 min.", "Together these used 1.9 vCPU-hours."]}}